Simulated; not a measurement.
{"formula": "Li2CoBr4", "space_group": "P2/m", "property": "magnetic ground state among collinear orders", "method": {"name": "r²SCAN+U (U = 2.3 eV on Co)", "program": "dft", "known_error": "On oxides and halides with a U in our tests, it told rightly whether a magnet has a net moment or is an antiferromagnet in 158 of 184, missed measured ordered moments by 0.3 μB on average, and gave an order to 10 of 11 that really have none. Its competing phases and elements may have used any of our builds. Put on one zero, their energies agreed within 0.13 meV per atom in nine of ten, but about one magnetic run in fifty ended in another state."}, "notes": ["The moments are spins alone, and a site's is that within a sphere whose radius is about 0.4 of its atom's shortest bond.", "A label such as Br1 counts that element's sites, in the structure's order.", "In our tests on five chlorides and bromides, the gap in r²SCAN with a U was up to 1.5 eV too narrow.", "With a U, an order of the d orbitals can distort a crystal far more than it really does."], "caution": "Some of these results are doubtful; see the notes after them.", "values": {"magnetic_order": "antiferromagnetic", "kind_of_order_is_decided_in_this_method": true, "net_moment_μB_per_formula_unit": 0.0, "site_moments_μB": {"Co": [2.68, -2.68], "Br1": [0.07, -0.07], "Br2": [0.03, -0.03]}, "list_of_orders": [{"order": "the ground state's order (spins opposed in none of the Co–Co pairs at 3.82 Å, all at 6.67 Å and all at 6.71 Å)", "energy_meV_per_magnetic_atom": -2.1}, {"order": "spins opposed in none of the Co–Co pairs at 3.82 Å, all at 6.67 Å and none at 6.71 Å", "energy_meV_per_magnetic_atom": -1.5}, {"order": "spins opposed in none of the Co–Co pairs at 3.82 Å, none at 6.67 Å and all at 6.71 Å", "energy_meV_per_magnetic_atom": -1.3}, {"order": "parallel spins", "energy_meV_per_magnetic_atom": 0}, {"order": "spins opposed in all of the Co–Co pairs at 3.82 Å, none at 6.67 Å and none at 6.71 Å", "energy_meV_per_magnetic_atom": 0.1}]}, "structure": {"cell": {"a": 6.671, "b": 3.819, "c": 6.712, "beta": 109.26}, "sites": [["Li", "1a", 0, 0, 0], ["Li", "1g", 0.5, 0, 0.5], ["Co", "1e", 0.5, 0.5, 0], ["Br", "2m", 0.2689, 0, 0.767], ["Br", "2n", 0.2601, 0.5, 0.24]], "relaxed_in": "r²SCAN+U (U = 2.3 eV on Co)", "starting_structure": "a calculated one, made by putting other elements into a structure from the Materials Project or the Crystallography Open Database and relaxing it with the learned potential PET-OMat"}, "ground_state": {"method": "r²SCAN+U", "program": "dft", "energy_above_hull_meV_per_atom": 6}, "notes_on_the_results": {"notes": ["By their coarse meshes of k-points, the list's energies can be several meV off.", "The crystal's structure is within 0.1 Å of space group Cmmm.", "The crystal's relaxation began in space group Cmmm with 7 atoms in the primitive cell, and didn't keep that symmetry.", "Learned potentials relaxed some other structures of this formula and put them higher, and DFT didn't calculate them, so one may still be lower.", "Spins are parallel out to 3.82 Å, and opposed in all of the Co–Co pairs at 6.67 Å and in all at 6.71 Å. The spins form alternating (1 0 −1) layers, 5.5 Å apart.", "This is the lowest state found from nine collinear starts. The list's distances and energies, per Co, are from rougher runs with fewer k-points, on the structure relaxed from parallel spins. With the full k-points, and relaxed only where that promised a gain, this state lies 2.1 meV per Co below parallel spins. Relaxing this order promised next to no gain, so its structure is the one to which the parallel start relaxed. The list leaves out further states, from +0.9 up.", "The electrons with a U may settle in several states, and this is the lowest that a search found in this cell. The orbitals with a U have less symmetry than the starting structure, and the atoms were free to follow."]}}